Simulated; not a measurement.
{"formula": "C8H16BrCoN4O5", "space_group": "P2_1/m", "property": "effective masses", "method": {"name": "r²SCAN+rVV10 without spin–orbit coupling or phonons, as the bare bands' conductivity masses, averaged over each edge's carriers at 300 K", "program": "The DFT code and BoltzTraP2 26.3.1"}, "notes": ["A carrier's mass is the harmonic mean over directions.", "The distance to the next band is the least at one k-point, among the states within 0.1 eV of the edge.", "A density-of-states mass gives the effective density of states at 300 K, and can lie under the conductivity mass where a band isn't parabolic.", "Values are capped at 50 mₑ. A heavier mass is only rough, and the interpolation's noise can make it far too light.", "Coordinates of k are in the reciprocal axes of the conventional cell."], "caution": "Some of these results are doubtful; see the notes after them.", "structure": {"cell": {"a": 7.432, "b": 8.656, "c": 10.565, "beta": 93.25}, "sites": [["N", "4f", 0.0297, 0.1072, 0.2937], ["N", "4f", 0.1961, 0.6067, 0.936], ["H", "4f", 0.0665, 0.0592, 0.7998], ["H", "4f", 0.1408, 0.1588, 0.03], ["H", "4f", 0.2269, 0.5489, 0.4621], ["H", "4f", 0.2236, 0.1056, 0.5711], ["H", "4f", 0.3394, 0.6015, 0.2253], ["H", "4f", 0.3931, 0.0988, 0.4606], ["H", "4f", 0.3775, 0.0483, 0.1163], ["H", "4f", 0.4672, 0.1052, 0.8643], ["Co", "2e", 0.9121, 0.25, 0.1788], ["C", "4f", 0.1367, 0.1655, 0.382], ["C", "4f", 0.2509, 0.0743, 0.474], ["C", "4f", 0.2894, 0.6659, 0.0322], ["C", "4f", 0.3896, 0.5753, 0.1325], ["O", "2e", 0.1293, 0.25, 0.0878], ["O", "4f", 0.0163, 0.5474, 0.2823], ["O", "4f", 0.177, 0.0436, 0.9187], ["Br", "2e", 0.6498, 0.25, 0.2973]], "relaxed_in": "r²SCAN+rVV10", "starting_structure": "a measured one from the Crystallography Open Database"}, "values": {"electron_mass_mₑ": 15, "electron_masses_by_direction_mₑ": {"along b": 5.4, "at 15° from [10−1]": "over 50", "at 5° from [101]": "over 50"}, "electron_density_of_states_mass_mₑ": 11, "effective_density_of_conduction_states_at_300_K_per_cm3": 9.4e+20, "conduction_bottom_at": "zone-boundary point k = (0.5, 0, −0.5)", "distance_to_the_next_conduction_band_eV": 0.0, "hole_mass_mₑ": 3.2, "hole_masses_by_direction_mₑ": {"along b": 1.7, "along a": 3.1, "normal to the ab plane": "over 50"}, "hole_density_of_states_mass_mₑ": 4.2, "effective_density_of_valence_states_at_300_K_per_cm3": 2.1e+20, "valence_top_at": "zone-boundary point k = (0.5, 0, 0)", "distance_to_the_next_valence_band_eV": 0.27}, "ground_state": {"method": "r²SCAN+rVV10", "program": "dft", "energy_above_hull_meV_per_atom": 322, "magnetic_order": "none"}, "notes_on_the_results": {"notes": ["Electrons, whose edge lies at the zone-boundary point k = (0.5, 0, −0.5): 5.39 mₑ along b, 160 at 15° from [10−1] and 260 at 5° from [101], with a harmonic mean of 15.3. Their density-of-states mass, with all bands and valleys, is 11.2 mₑ. At the edge's own wavevector, the next band lies 0.17 eV higher. Among the states within 0.1 eV of the edge, that vertical distance falls to zero.", "The valence band comes within 0.02 eV of its top at the zone-boundary point k = (0.5, 0, −0.5) too.", "Holes, whose edge lies at the zone-boundary point k = (0.5, 0, 0): 1.66 mₑ along b, 3.09 along a and over 6100 normal to the ab plane, with a harmonic mean of 3.24. Their band comes within 0.02 eV of that edge at the zone-boundary point k = (0.5, 0, −0.5), where the gap counts as direct. Their density-of-states mass, with all bands and valleys, is 4.18 mₑ. At the edge's own wavevector, the next band lies 0.46 eV lower. Among the states within 0.1 eV of the edge, that vertical distance falls to about 0.27 eV.", "HSE06 puts the conduction bottom at Γ, so the electrons' masses may differ from these.", "HSE06 puts the valence top at zone-boundary point k = (0.5, 0, −0.5), so the holes' masses may differ from these.", "The gap of these bands, 1.81 eV, is well under HSE06's with spin–orbit coupling, 3.12, so their edges may be other states than the real ones, or have other shapes.", "The remaining notes are on the crystal's structure and ground state.", "In our tests on crystals of molecules, so narrow a gap in r²SCAN+rVV10 was typically 40 to 50% narrower than HSE06's."], "on_the_method": {"known_error": "We have no test on crystals of molecules or on bands as narrow as its electrons' and holes', whose masses depend strongly on the functional, and whose real carriers often hop as small polarons."}}, "run_times": {"this_property": ["r²SCAN+rVV10 single point with band energies, 6 runs (70 atoms, 18 k-points): from 12 s (bands at 1 k-point) to 1.9 min (bands at 320 k-points) on 16 vCPUs (Intel Xeon), summing to 6.5 min.", "BoltzTraP2, band interpolation and Boltzmann transport (70 atoms, 6 bands, 413 irreducible k-points): 3 s on 4 vCPUs (Intel Xeon).", "Together these used 1.7 vCPU-hours."]}}